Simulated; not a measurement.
{"formula": "AgTcO4Br", "space_group": "C2/m", "property": "spin–orbit splittings at the band edges", "method": {"name": "r²SCAN with spin–orbit coupling", "program": "dft", "known_error": "In our tests on 11 semiconductors with no atom heavier than tellurium, r²SCAN's split-off energies were typically 5% under the measured ones (in Carrier and Wei, arXiv:cond-mat/0403409), while its gaps are usually too narrow, and its spin splittings have had only one test against measurement (Sakano et al., arXiv:1205.3005)."}, "notes": ["The bands, and so the gap, were made self-consistent with spin–orbit coupling, with no atom moved.", "The crystal has an inversion, which with time reversal keeps every level twofold, so no band's spins are split.", "Coordinates of k are in the reciprocal axes of the conventional cell.", "The remaining notes are on the crystal's structure and ground state.", "r²SCAN puts Cu's and Ag's filled d levels too high, so such a compound's gap is typically 0.8 to 1.5 eV too narrow, and can close."], "values": {"r²SCAN_gap_without_the_coupling_eV": 0.84, "r²SCAN_gap_with_the_coupling_eV": 0.83, "valence_top_at": "near k = (0.61, 0, 0.31)", "conduction_bottom_at": "near k = (0, 0.44, 0.5)", "valence_spin_splitting_meV": 0, "valence_spin_splitting_coefficient_α_eV_Å": 0, "conduction_spin_splitting_meV": 0, "conduction_spin_splitting_coefficient_α_eV_Å": 0}, "structure": {"cell": {"a": 12.577, "b": 7.134, "c": 6.068, "beta": 103.74}, "sites": [["Ag", "4i", 0.1692, 0, 0.1234], ["Tc", "4i", 0.3644, 0, 0.7395], ["O", "4i", 0.2925, 0, 0.4616], ["O", "4i", 0.4993, 0, 0.7485], ["O", "8j", 0.17, 0.3028, 0.1257], ["Br", "4i", 0.0463, 0, 0.7131]], "relaxed_in": "r²SCAN", "starting_structure": "a calculated one from the Alexandria database"}, "ground_state": {"method": "r²SCAN", "program": "dft", "energy_above_hull_meV_per_atom": 38, "magnetic_order": "none"}, "notes_on_the_results": {"notes": ["Without the coupling, neither edge is a threefold level that lies clear of the other bands, so no split-off energy is given."]}, "run_times": {"this_property": ["r²SCAN+SOC single point with band energies (14 atoms, 60 k-points, with a search for the band edges over many further k-points): 31 s on 16 vCPUs (Intel Xeon)."]}}